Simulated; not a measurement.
{"formula": "Ba8Ag2AuN", "space_group": "P2/m", "property": "orbital make-up of the electronic states", "method": {"name": "r²SCAN, with Löwdin's projections of the states", "program": "our DFT code", "known_error": "In our tests on 61 crystals, our DFT code and VASP agreed within 0.05 eV on a centre and 1 point on a share nine times in ten, but another choice of orbitals often changes a share by 10 to 60% of itself, and typically moves a centre by 0.1 eV, or by 0.3 for an early metal's d and 0.7 for a metal's p."}, "notes": ["Our DFT code projects the states on free atoms' orbitals, made orthogonal by Löwdin's method, and our own script averages over energy, so counts and shares are approximate.", "The values leave out spin–orbit coupling.", "The remaining notes are on the crystal's structure and ground state.", "r²SCAN can give a metal moments that are too large, or that the real one lacks, and can choose the wrong order."], "caution": "The crystal's structure or ground state is in some doubt; see the notes after the results.", "values": {"filled_shells": null, "shares_at_the_fermi_level_percent": null}, "structure": {"cell": {"a": 7.566, "b": 9.215, "c": 7.758, "beta": 91.17}, "sites": [["Ba", "2m", 0.2221, 0, 0.8239], ["Ba", "2n", 0.2668, 0.5, 0.7679], ["Ba", "4o", 0.2948, 0.2804, 0.3333], ["Ag", "2i", 0, 0.2839, 0], ["Au", "1g", 0.5, 0, 0.5], ["N", "1h", 0.5, 0.5, 0.5]], "relaxed_in": "r²SCAN", "starting_structure": "a calculated one from the Alexandria database"}, "ground_state": {"method": "r²SCAN", "program": "our DFT code", "energy_above_hull_meV_per_atom": 66, "magnetic_order": "ferromagnetic", "kind_of_order_is_decided_in_this_method": false}, "notes_on_the_results": {"notes": ["A run for this analysis departs from the ground state's: a moment differs by 0.58 μB. So one of the two isn't converged, or they are in different states. For that reason its figures, which follow, don't count as the crystal's values. Filled states per atom, of the shells that this analysis covers, with their centre, and in brackets their mean energies around the 10% and the 90% mark: Ba 5p, 6.0 electrons at −14.52 eV (−14.81 to −14.19); Ag 4d, 9.9 electrons at −5.07 eV (−5.14 to −4.98); Au 5d, 9.8 electrons at −4.85 eV (−4.97 to −4.74); N 2p, 4.8 electrons at −2.03 eV (−2.37 to −1.46). Energies are from the Fermi level, and states are counted down to −12 eV, or −17 for Ba 5p. A shell may have gaps between its marks, and a little weight in a distant band can pull either one far out.", "A run for this analysis departs from the ground state's: a moment differs by 0.58 μB. So one of the two isn't converged, or they are in different states. For that reason its figures, which follow, don't count as the crystal's values. States at the Fermi level, per eV and per atom of each element: Ba 5d 0.805, Ag 4d 0.019, Au 5d 0.026 and N 2p 0.131. So the states there are 71% Ba 5d, 1% N 2p and 27% in other orbitals. The d shell of Ba is wide enough to take in part of its neighbours' states, so its share can be too high. All the states, of both spins, per eV and atom: 0.754 at the Fermi level. Below it they average 0.590 over 0.3 eV and 0.556 over 1.5 eV, and above it 0.987 and 1.311. Within 1.5 eV of the Fermi level, and averaged over about 0.1 eV, that density is highest (1.62) at +0.80 eV. It is lowest (0.016) at the lower end of that range.", "The remaining notes are on the crystal's structure and ground state.", "The magnetic order is undecided, since no order with opposed spins was tried."]}, "run_times": {"this_property": ["Our DFT code, r²SCAN single point with density of states, 4 runs (12 atoms, 567-point k-mesh for the density of states, spin-polarised): from 6.5 min (294 k-points) to 12 min (100 k-points) on 16 vCPUs (AMD EPYC), summing to 39 min.", "Of these, the runs added for the analysis of the shells (methods run: r²SCAN) used 5.0 vCPU-hours.", "Of these, the runs added for the analysis of the Fermi level (methods run: r²SCAN) used 5.4 vCPU-hours.", "A calculation may also rest on runs that weren't added for it."]}}